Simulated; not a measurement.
{"formula": "C20H12CuN2O4", "space_group": "P2_1/c", "property": "electric field gradients and quadrupole couplings", "method": {"name": "r²SCAN+rVV10", "program": "dft", "known_error": "In our tests on 74 crystals, none a known magnet or with a U, 83 quadrupole couplings lay typically 10% from the measured ones, but small ones can be far off, and in four salts with nearly degenerate d orbitals Fe's Mössbauer splittings were mostly 1.6 to 3 times too large."}, "notes": ["The gradients are for atoms at rest. Vzz is the tensor's principal value of largest size. A coupling is the size of eQVzz/h, for the isotope's tabulated quadrupole moment Q (Stone, IAEA, INDC(NDS)-0833, 2021). A site's number counts its element's sites in the structure's order.", "The gradients are those of the magnetic state, whose order, uneven filling of the orbitals or slight distortion can give a site a gradient or an asymmetry that the structure's symmetry forbids. Where it makes a site's atoms differ, the largest is given. An NQR line leaves out the hyperfine field of that order, which would split it.", "Our tests had no ²H, and no ¹⁴N in a molecule. Where water or a CH₃, NH₃ or NH₄ group turns, a measured coupling is an average, and can be far smaller.", "The remaining notes are on the crystal's structure and ground state.", "r²SCAN binds monovalent Cu in oxides too weakly against divalent Cu and the metal, by about 0.1 eV for each Cu atom in our test against measurement. So it makes Cu₂O unstable against CuO and Cu, though the real one is stable.", "Without a U, the gap in r²SCAN+rVV10 of a compound with moments on an open d shell can be several times too narrow.", "r²SCAN+rVV10 can choose the wrong magnetic order, or give one to a crystal that really has none."], "caution": "The crystal's structure or ground state is in some doubt; see the notes after the results.", "structure": {"cell": {"a": 5.475, "b": 10.7, "c": 14.631, "beta": 92.49}, "sites": [["N", "4e", 0.0082, 0.1481, 0.917], ["H", "4e", 0.1277, 0.0853, 0.2468], ["H", "4e", 0.3078, 0.2098, 0.9926], ["H", "4e", 0.3351, 0.0355, 0.7472], ["H", "4e", 0.388, 0.5162, 0.6163], ["H", "4e", 0.3798, 0.1072, 0.391], ["H", "4e", 0.4219, 0.1905, 0.6262], ["Cu", "2a", 0, 0, 0], ["C", "4e", 0.1006, 0.744, 0.2254], ["C", "4e", 0.0915, 0.1587, 0.295], ["C", "4e", 0.1456, 0.6625, 0.6586], ["C", "4e", 0.1893, 0.2279, 0.9328], ["C", "4e", 0.2157, 0.6527, 0.3852], ["C", "4e", 0.2314, 0.1713, 0.3743], ["C", "4e", 0.2572, 0.7389, 0.306], ["C", "4e", 0.3511, 0.5838, 0.669], ["C", "4e", 0.4564, 0.6823, 0.8138], ["C", "4e", 0.5044, 0.5948, 0.7454], ["O", "4e", -0.0026, 0.6118, 0.3936], ["O", "4e", 0.3884, 0.6265, 0.4396]], "relaxed_in": "r²SCAN+rVV10", "starting_structure": "a measured one from the Crystallography Open Database"}, "values": {"sites": {"N": {"Vzz_1e21_V_per_m2": -5.56, "asymmetry": 0.02, "isotope": "14N", "quadrupole_coupling_size_MHz": 2.75, "highest_NQR_line_MHz": 2.07}, "H1": {"Vzz_1e21_V_per_m2": 2.82, "asymmetry": 0.04, "isotope": "2H", "quadrupole_coupling_size_MHz": 0.195, "highest_NQR_line_MHz": 0.148}, "H2": {"Vzz_1e21_V_per_m2": 2.59, "asymmetry": 0.09, "isotope": "2H", "quadrupole_coupling_size_MHz": 0.179, "highest_NQR_line_MHz": 0.138}, "H3": {"Vzz_1e21_V_per_m2": 2.87, "asymmetry": 0.06, "isotope": "2H", "quadrupole_coupling_size_MHz": 0.198, "highest_NQR_line_MHz": 0.152}, "H4": {"Vzz_1e21_V_per_m2": 2.7, "asymmetry": 0.08, "isotope": "2H", "quadrupole_coupling_size_MHz": 0.186, "highest_NQR_line_MHz": 0.144}, "H5": {"Vzz_1e21_V_per_m2": 2.9, "asymmetry": 0.06, "isotope": "2H", "quadrupole_coupling_size_MHz": 0.201, "highest_NQR_line_MHz": 0.154}, "H6": {"Vzz_1e21_V_per_m2": 2.89, "asymmetry": 0.05, "isotope": "2H", "quadrupole_coupling_size_MHz": 0.2, "highest_NQR_line_MHz": 0.152}, "Cu": {"Vzz_1e21_V_per_m2": -5.29, "asymmetry": 0.28, "Vzz_axis": "along a", "isotope": "63Cu", "quadrupole_coupling_size_MHz": 28.1, "highest_NQR_line_MHz": 14.2}, "C1": {"Vzz_1e21_V_per_m2": 2.68, "asymmetry": 0.16}, "C2": {"Vzz_1e21_V_per_m2": 4.21, "asymmetry": 0.24}, "C3": {"Vzz_1e21_V_per_m2": -2.53, "asymmetry": 0.75}, "C4": {"Vzz_1e21_V_per_m2": 3.72, "asymmetry": 0.73}, "C5": {"Vzz_1e21_V_per_m2": 3.36, "asymmetry": 0.35}, "C6": {"Vzz_1e21_V_per_m2": 2.73, "asymmetry": 0.24}, "C7": {"Vzz_1e21_V_per_m2": 2.31, "asymmetry": 0.55}, "C8": {"Vzz_1e21_V_per_m2": 3.45, "asymmetry": 0.32}, "C9": {"Vzz_1e21_V_per_m2": 3.43, "asymmetry": 0.02}, "C10": {"Vzz_1e21_V_per_m2": 3.04, "asymmetry": 0.21}, "O1": {"Vzz_1e21_V_per_m2": 9.93, "asymmetry": 0.63, "isotope": "17O", "quadrupole_coupling_size_MHz": 6.15, "highest_NQR_line_MHz": 1.73}, "O2": {"Vzz_1e21_V_per_m2": -13.5, "asymmetry": 0.31, "isotope": "17O", "quadrupole_coupling_size_MHz": 8.37, "highest_NQR_line_MHz": 2.46}}}, "ground_state": {"method": "r²SCAN+rVV10", "program": "dft", "energy_above_hull_meV_per_atom": 228, "magnetic_order": "antiferromagnetic", "kind_of_order_is_decided_in_this_method": false}, "notes_on_the_results": {"notes": ["By Löwdin's projections, Cu's d orbitals hold 9.33 electrons, and dxy + dx²−y² − (dxz + dyz)/2 − dz² is −0.56, with z along the axis of Vzz. These counts move charge from anions to cations, so they compare only between sites with like neighbours, and to about 0.03 electron. A positive imbalance makes Vzz more positive, but uneven p orbitals, which aren't counted, often outweigh it.", "The remaining notes are on the crystal's structure and ground state.", "The magnetic order is undecided, since the lowest states are too close to rank with confidence.", "The gap depends on the order: in r²SCAN+rVV10 and on the same k-points, another state, with a net moment of 1.0 μB per formula unit, has a gap that is 0.14 eV narrower."]}, "run_times": {"this_property": ["r²SCAN+rVV10 single point with electric field gradients (78 atoms, 48 k-points, spin-polarised): 2.5 min on 16 vCPUs (AMD EPYC).", "r²SCAN+rVV10 single point (78 atoms, 48 k-points, spin-polarised): 3.5 min on 16 vCPUs (AMD EPYC).", "Together these used 96 vCPU-minutes."]}}